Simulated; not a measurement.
{"formula": "LaAu2Ge2", "space_group": "I4/mmm", "property": "relaxed structure and ground state", "method": {"name": "r²SCAN+D3", "program": "dft", "in_general": "The crystal is relaxed with density functional theory in a plane-wave PAW code, using r²SCAN+D3, with spin. That is r²SCAN, a meta-GGA functional, with the D3(BJ) correction for dispersion forces. DFT starts from a learned potential's guess (PET-MAD or PET-OMat) where that lies near the starting structure, and from the starting structure too where the guess goes far. A few collinear magnetic orders are tried wherever a moment survives, and the relaxation keeps the starting symmetry unless such an order lowers it. All this is at 0 K, for perfectly ordered crystals, without zero-point energy, spin–orbit coupling or a Hubbard U. D3 adds an attraction between pairs of atoms, whose strength goes by their elements and their numbers of neighbours. It is used with Becke–Johnson damping and without its three-body term. D4 has one, but its pair terms differ too, since they depend on charges and have other fitted numbers. In the binding between layers, chains or molecules, that difference outweighed the triples in about half of 38 crystals that we compared. For some elements the pairs' strength can change abruptly with the number of neighbours, which put steps of up to 75 meV per atom in the energies of their measured crystals as we scaled the cells. Such steps turned up with Cr, Mn, Fe, Co, Ni, Ge, Mo, Tc, Ru, Pd, In, Sn, W, Re, Tl and Pb, though seldom with some of them."}, "notes": ["The dispersion term of r²SCAN+D3 can change abruptly with an atom's number of neighbours. As we scaled measured crystals' cells, this put steps of up to 5 meV per atom in the energies of some with Ge. We didn't check this crystal or its elements' references for such a step. One could make its cell and energy wrong."], "structure": {"cell": {"a": 4.438, "c": 10.45}, "sites": [["La", "2a", 0, 0, 0], ["Au", "4d", 0, 0.5, 0.25], ["Ge", "4e", 0, 0, 0.3829]], "relaxed_in": "r²SCAN+D3", "starting_structure": "a calculated one from the Alexandria database", "before_relaxation": {"space_group": "I4/mmm", "cell": {"a": 4.516, "c": 10.514}, "sites": [["La", "2a", 0, 0, 0], ["Au", "4d", 0, 0.5, 0.25], ["Ge", "4e", 0, 0, 0.3815]]}}, "values": {"volume_Å3_per_atom": 20.58, "density_g_per_cm3": 10.94, "formation_energy_eV_per_atom": -0.654, "band_gap_eV": 0.0, "magnetic_order": "none"}, "notes_on_the_results": {"notes": ["Relaxed LaAu₂Ge₂: space group I4/mmm, 5 atoms in the primitive cell, 20.58 Å³ per atom, 10.94 g/cm³", "Neighbours: La has 8 Ge at 3.37 Å and 8 Au at 3.43 Å [2 more Ge at 4.00 Å]. Au has 4 Ge at 2.62 Å, 4 Au at 3.14 Å and 4 La at 3.43 Å. Ge has 1 Ge at 2.45 Å, 4 Au at 2.62 Å and 4 La at 3.37 Å [1 more La at 4.00 Å].", "Formation energy: −0.654 eV per atom, from double hcp La (space group P6_3/mmc), fcc Au (space group Fm-3m) and Ge (space group Fd-3m).", "Magnetism: no moments. No lower state came from starting with parallel spins.", "Band gap (r²SCAN+D3): none, so it is a metal. The density of states at the Fermi level, averaged over about 0.1 eV, is 0.27 per eV per atom."]}, "run_times": {"this_calculation": ["The learned potential PET-MAD, first guess at the structure, which DFT may not use (5 atoms): 12 s on 4 vCPUs (Intel Xeon).", "r²SCAN+D3 single point, 5 runs (5 atoms): from 5 s (75 k-points, spin-polarised) to 12 s (400 k-points, spin-polarised, light settings) on 4 vCPUs (AMD EPYC), summing to 37 s.", "r²SCAN+D3 relaxation (5 atoms, 400 k-points, 5 steps): 7 s on 4 vCPUs (AMD EPYC).", "r²SCAN+D3 single point with band energies (5 atoms, 512 k-points, bands at 199 k-points): 10 s on 4 vCPUs (AMD EPYC).", "s-dftd3, D3 dispersion energies at several volumes (5 atoms): 1 s on 4 vCPUs (Intel Xeon).", "Together these used 4.5 vCPU-minutes."]}}